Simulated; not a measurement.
{"formula": "Ba2H3Cl", "space_group": "P-3m1", "property": "relaxed structure and formation energy", "method": {"name": "r²SCAN", "program": "dft", "known_error": "On compounds other than oxides and halides in our tests, it missed measured formation enthalpies by 0.06 eV per atom and volumes by 1.6% on average. Its competing phases and elements may have used any of our builds. Put on one zero, their energies agreed within 0.13 meV per atom in nine of ten, but about one magnetic run in fifty ended in another state."}, "notes": ["A learned potential took the relaxation's first steps, and DFT finished it. No distortion of lower symmetry was looked for, except any that an order of spins or orbitals brings, so the crystal may be unstable against one.", "The hull is built from a list of measured and predicted phases of these elements, in the same method. Most of those were relaxed by a learned potential and then loosely by DFT, which in a few left the potential's cell as it was.", "The formation energy leaves out zero-point energy, which matters with so much hydrogen.", "A label such as H1 counts that element's sites, in the structure's order.", "The formation energy is relative to bcc Ba, H₂ molecules and Cl₂ molecules.", "Our list of phases has no other structure of this formula, so none was compared.", "The gap in r²SCAN is typically 20 to 30% too narrow, by our tests."], "values": {"formation_energy_eV_per_atom": -1.249, "energy_above_hull_meV_per_atom": 3, "cohesive_energy_eV_per_atom": 3.31, "band_gap_eV": 2.56, "gap_is_direct": false, "least_direct_gap_eV": 3.06, "density_g_per_cm3": 4.2, "volume_Å3_per_atom": 20.62, "magnetic_order": "none", "dimensions_of_bonding": 3, "is_polar": false, "nearest_neighbours_Å": {"Ba–H": 2.58, "H–H": 2.81, "Ba–Cl": 3.33}, "neighbours": {"Ba": "7 H (3 at 2.58, 1 at 2.67 and 3 at 2.97 Å) and 3 Cl at 3.33 Å", "H1": "6 H at 2.81 Å and 6 Ba at 2.97 Å", "H2": "4 Ba (3 at 2.58 and 1 at 2.67 Å)", "Cl": "6 Ba at 3.33 Å"}, "shortest_distances_of_other_pairs_Å": {"Ba–Ba": 3.95}, "lowest_mixture_of_other_formulas": [{"formula": "Ba7H12Cl2", "space_group": "P-6", "share_of_atoms": 0.7, "formation_energy_eV_per_atom": -0.992, "structure_is_by_analogy": true}, {"formula": "BaHCl", "space_group": "P4/nmm", "share_of_atoms": 0.3, "formation_energy_eV_per_atom": -1.859, "structure_is_from": "the Materials Project"}], "energy_above_that_mixture_meV_per_atom": 3}, "structure": {"cell": {"a": 4.427, "c": 7.289}, "sites": [["Ba", "2d", "1/3", "2/3", 0.2064], ["H", "1a", 0, 0, 0], ["H", "2d", "1/3", "2/3", 0.8407], ["Cl", "1b", 0, 0, 0.5]], "relaxed_in": "r²SCAN", "before_relaxation": {"source": "a calculated one, made by putting other elements into a structure from the Materials Project or the Crystallography Open Database and relaxing it with the learned potential PET-OMat", "space_group": "P-3m1", "cell": {"a": 4.44, "c": 7.416}, "sites": [["Ba", "2d", "1/3", "2/3", 0.2058], ["H", "1a", 0, 0, 0], ["H", "2d", "1/3", "2/3", 0.8482], ["Cl", "1b", 0, 0, 0.5]]}}, "notes_on_the_results": {"notes": ["Through its 7 H and 3 Cl, Ba shares faces with 9 Ba, edges with 3 Ba, and corners with 6 Ba.", "The relaxed crystal is itself among the listed phases, one built by analogy with a form of Ba₂H₃Br.", "No moments survive from a start with parallel spins.", "The band gap is indirect, from A to L. The least direct gap lies at A."]}, "run_times": {"relaxation_and_ground_state": ["The learned potential PET-MAD, first guess at the structure, which DFT may not use (6 atoms): 13 s on 4 vCPUs (AMD EPYC).", "r²SCAN single point (6 atoms, 100 k-points, spin-polarised): 10 s on 4 vCPUs (Intel Xeon).", "r²SCAN relaxation, 2 runs (6 atoms): 10 s (100 k-points, 5 steps) and 13 s (375 k-points, 3 steps) on 4 vCPUs (Intel Xeon).", "r²SCAN single point with band energies, 3 runs (6 atoms, 100 k-points): from 10 s (bands at 19 k-points) to 15 s (bands at 70 k-points) on 4 vCPUs (Intel Xeon), summing to 36 s.", "Together these used 5.5 vCPU-minutes."]}}